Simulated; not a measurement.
{"formula": "Zr2MoRh", "space_group": "Fm-3m", "property": "orbital make-up of the electronic states", "method": {"name": "r²SCAN, with Löwdin's projections of the states", "program": "our DFT code", "known_error": "In our tests on 61 crystals, our DFT code and VASP agreed within 0.05 eV on a centre and 1 point on a share nine times in ten, but another choice of orbitals often changes a share by 10 to 60% of itself, and typically moves a centre by 0.1 eV, or by 0.3 for an early metal's d and 0.7 for a metal's p."}, "notes": ["Our DFT code projects the states on free atoms' orbitals, made orthogonal by Löwdin's method, and our own script averages over energy, so counts and shares are approximate.", "A shell's centre is the mean energy of the middle 80% of its filled states, over all its element's atoms, and its marks are the means around their 10% and 90% points. Its count includes its share of the bonds, so a formally empty shell has one too.", "Energies are from the Fermi level, and states are counted down to −12 eV, or −17 for Zr 4d and Mo 4d. A shell may have gaps between its marks, so its centre is a mean and needn't be a level. Weight in a distant band can pull a mark far out, and the centre too.", "Densities of states are of both spins, and are converged to about 5%, except beside narrow peaks and in dips. Those at the Fermi level are averaged over about 0.1 eV, so beside a steep edge they take in its tail.", "The rest of the states lies in shells that aren't named, such as most elements' outer s, or in no orbital, as between the atoms. Most metals' empty p shells aren't projected on, so their neighbours' counts and shares take in part of that weight."], "values": {"filled_shells": {"Zr 4d": {"electrons_per_atom": 2.9, "centre_eV": -1.99, "lower_mark_eV": -3.7, "upper_mark_eV": -0.5}, "Mo 4d": {"electrons_per_atom": 5.6, "centre_eV": -1.24, "lower_mark_eV": -3.4, "upper_mark_eV": -0.3}, "Rh 4d": {"electrons_per_atom": 8.2, "centre_eV": -2.86, "lower_mark_eV": -3.7, "upper_mark_eV": -1.1}}, "states_at_the_fermi_level_per_eV_per_atom": 0.74, "mean_states_per_eV_per_atom_in_ranges_from_the_fermi_level": {"−1.5 to 0 eV": 1.42, "−0.3 to 0 eV": 1.08, "0 to 0.3 eV": 0.44, "0 to 1.5 eV": 0.58}, "shares_at_the_fermi_level_percent": {"Mo 4d": 38, "Zr 4d": 32, "Rh 4d": 12, "the rest": 17}, "states_at_the_fermi_level_per_eV_per_atom_of_its_element": {"Zr 4d": 0.48, "Mo 4d": 1.14, "Rh 4d": 0.37}}, "structure": {"cell": {"a": 6.586}, "sites": [["Zr", "8c", 0.25, 0.25, 0.25], ["Mo", "4a", 0, 0, 0], ["Rh", "4b", 0.5, 0.5, 0.5]], "relaxed_in": "r²SCAN", "starting_structure": "a calculated one from the Alexandria database"}, "ground_state": {"method": "r²SCAN", "program": "our DFT code", "energy_above_hull_meV_per_atom": 40, "magnetic_order": "none"}, "notes_on_the_results": {"notes": ["Within 1.5 eV of the Fermi level the density of states, per eV and atom and averaged over about 0.1 eV, is highest (2.07) at −0.90 eV. It stays above half of that from −1.23 to −0.18 eV. Within 1.5 eV of the Fermi level it is lowest (0.19) at +0.45 eV."]}, "run_times": {"this_property": ["Our DFT code, r²SCAN single point with density of states (4 atoms, 9×9×9 k-mesh, 17×17×17 k-mesh for the density of states): 11 s on 4 vCPUs (AMD EPYC)."]}}